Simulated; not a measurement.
{"formula": "Sc2HfS4", "space_group": "Cmmm", "property": "Bader charges", "method": {"name": "r²SCAN, with Bader's analysis of the density", "program": "our DFT code", "known_error": "In our tests on over 100 crystals, our DFT code's and VASP's mean charges of an element differed by 0.01 e in the median, and by about 0.3 e at most, in perchlorates, where our DFT code's match a calculation with all the electrons."}, "notes": ["Sites are numbered by element in the order of the structure's list, and are given only where an element's atoms differ by 0.05 e or more.", "A Bader charge is not an oxidation state: in a salt it's usually smaller, and in an alloy it also counts how the atoms share the space.", "Our own script averages the atoms' charges, and gives any maximum of the density on a bond between two like atoms of a non-metal or metalloid to those atoms.", "Electrons between the atoms, as in an electride, count as an atom's unless the density has a maximum there.", "The values leave out spin–orbit coupling."], "values": {"mean_charges_e": {"Sc": 1.73, "Hf": 2.05, "S": -1.38}, "charges_of_unlike_sites_e": {"S1": -1.32, "S2": -1.43}, "mean_basin_volumes_Å3": {"Sc": 10.4, "Hf": 12.7, "S": 26.1}}, "structure": {"cell": {"a": 7.399, "b": 10.268, "c": 3.636}, "sites": [["Sc", "4e", 0.25, 0.25, 0], ["Hf", "2c", 0.5, 0, 0.5], ["S", "4g", 0.2552, 0, 0], ["S", "4j", 0, 0.2477, 0.5]], "relaxed_in": "r²SCAN", "starting_structure": "a calculated one from the Alexandria database"}, "ground_state": {"method": "r²SCAN", "program": "our DFT code", "energy_above_hull_meV_per_atom": 10, "magnetic_order": "none"}, "run_times": {"this_property": ["Our DFT code, r²SCAN single point with Bader charges (7 atoms, 660 k-points): 19 s on 4 vCPUs (AMD EPYC)."]}}